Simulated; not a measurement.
{"formula": "La4PdGa12", "space_group": "Im-3m", "property": "optical response and colour of a metal", "method": {"name": "r²SCAN", "program": "dft", "known_error": "In our tests on 21 metals, its reflectance near 633 nm missed the measured one by 4 percentage points in the median, but by 19 to 28 in copper, TiN and AuAl₂, and in an earlier test by 38 in VN."}, "notes": ["The spectrum is that of independent particles, without local fields or spin–orbit coupling. The free electrons' damping isn't calculated, but taken as 0.1 eV. The transitions between bands are smeared by 0.1 eV, and their lifetimes, which would smooth peaks and dips, are left out.", "A reflectance is a flat surface's at normal incidence, and the colour is that of its mirror reflection in daylight. They and ε are means over polarisations. The film is free-standing and has that mean ε, and the sunlight is AM1.5G. The sphere is far smaller than the wavelength, and a value for a range is a mean over photon energy.", "r²SCAN misplaces the f levels of La, so the transitions from or to them are unreliable.", "The lowest plasmon is taken as the first energy at which ε₁ rises through zero with an ε₂ under 2, or under 5 if that zero is sharp. The strongest peak of energy loss can lie far higher. Over 8 eV ε₁ often grazes zero, so the plasmon can be many eV wide, and another zero could have counted. Its energy hasn't been tested against measurement."], "structure": {"cell": {"a": 8.9}, "sites": [["La", "8c", 0.25, 0.25, 0.25], ["Pd", "2a", 0, 0, 0], ["Ga", "12d", 0.25, 0, 0.5], ["Ga", "12e", 0.3002, 0, 0]], "relaxed_in": "r²SCAN", "starting_structure": "a calculated one from the Alexandria database"}, "values": {"unscreened_plasma_energy_of_free_electrons_eV": 3.74, "lowest_plasmon_eV": 13.47, "interband_onset_eV": null, "reflectance_percent": {"450 nm": 64, "550 nm": 70, "633 nm": 67, "650 nm": 67}, "permittivity_at_633_nm": {"ε1": -10, "ε2": 34}, "interband_ε2": {"0.5 eV": 87, "0.75 eV": 61, "1 eV": 47, "1.25 eV": 44, "1.5 eV": 38, "2 eV": 33, "3 eV": 12, "5 eV": 8.1}, "plasmonic_quality_−ε1/ε2_at_633_nm": 0.3, "colour_CIELAB": {"L*": 87, "a*": -3, "b*": 4, "C*": 5}, "sunlight_absorbed_by_an_opaque_piece_percent": 32, "daylight_through_a_10_nm_film_percent": 15, "absorption_of_a_small_sphere_in_water_um2_per_um3": {"400 to 700 nm": 13, "700 to 1350 nm": 3.5}, "mean_interband_ε2_from_800_to_2500_nm": 53}, "ground_state": {"method": "r²SCAN", "program": "dft", "energy_above_hull_meV_per_atom": 94, "magnetic_order": "none"}, "notes_on_the_results": {"notes": ["With the transitions between bands, the lowest plasmon lies at 13.47 eV, where the mean ε₁ rises through zero and ε₂, with the free electrons' part, is 0.28.", "The mean ε₂ of the transitions between bands is already over 1 at 0.3 eV, the lowest energy that is looked at, so no onset is given. A clear window, in which it stays under 1 just above the plasmon, is looked for only where the plasmon lies under 5 eV.", "The absorption of a small sphere of it in water has no strong, clear peak between 0.5 and 5 eV, but rises to 64 μm² per μm³ by 5 eV. The sphere's plasmon needs ε₁ near −3.5 and a small ε₂."]}, "run_times": {"this_property": ["r²SCAN single point with independent-particle optics (17 atoms, 6×6×6 k-mesh, 264 bands, k·p interpolation between the k-points): 78 s on 4 vCPUs (AMD EPYC)."]}}